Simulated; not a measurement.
{"formula": "Y3Al11", "space_group": "Immm", "property": "relaxed structure and formation energy", "method": {"name": "r²SCAN", "program": "dft", "known_error": "On alloys and other crystals with few anions or none in our tests, it missed measured formation enthalpies by 0.05 eV per atom and volumes by 1.5% on average. Its competing phases and elements may have used any of our builds. Put on one zero, their energies agreed within 0.13 meV per atom in nine of ten, but about one magnetic run in fifty ended in another state."}, "notes": ["A learned potential took the relaxation's first steps, and DFT finished it. No distortion of lower symmetry was looked for, except any that an order of spins or orbitals brings, so the crystal may be unstable against one.", "The hull is built from a list of measured and predicted phases of these elements, in the same method. Most of those were relaxed by a learned potential and then loosely by DFT, which in a few left the potential's cell as it was.", "In our tests the cohesive energies of 22 transition metals missed by 0.4 eV per atom on average, and a compound carries its elements' errors in proportion.", "The states at the Fermi level are averaged over about 0.1 eV.", "A label such as Y1 counts that element's sites, in the structure's order.", "The formation energy is relative to hcp Y (ferromagnetic in r²SCAN, unlike the real metal; the moments lower that metal by about 40 meV per Y atom) and fcc Al.", "Our list of phases has no other structure of this formula, so none was compared."], "structure": {"cell": {"a": 4.336, "b": 9.789, "c": 12.728}, "sites": [["Y", "2a", 0, 0, 0], ["Y", "4i", 0, 0, 0.3145], ["Al", "2d", 0.5, 0, 0.5], ["Al", "4h", 0, 0.2085, 0.5], ["Al", "8l", 0, 0.2757, 0.1339], ["Al", "8l", 0, 0.3683, 0.3347]], "relaxed_in": "r²SCAN", "before_relaxation": {"source": "a calculated one from the Alexandria database", "space_group": "Immm", "cell": {"a": 4.287, "b": 9.93, "c": 12.877}, "sites": [["Y", "2a", 0, 0, 0], ["Y", "4i", 0, 0, 0.3148], ["Al", "2d", 0.5, 0, 0.5], ["Al", "4h", 0, 0.2095, 0.5], ["Al", "8l", 0, 0.2776, 0.1379], ["Al", "8l", 0, 0.3704, 0.3362]]}}, "values": {"formation_energy_eV_per_atom": -0.366, "energy_above_hull_meV_per_atom": 35, "cohesive_energy_eV_per_atom": 4.07, "band_gap_eV": 0.0, "states_at_fermi_level_per_eV_per_atom": 0.29, "unenhanced_sommerfeld_coefficient_mJ_per_K2_per_mol_of_atoms": 0.69, "density_g_per_cm3": 3.46, "volume_Å3_per_atom": 19.3, "magnetic_order": "none", "dimensions_of_bonding": 3, "is_polar": false, "nearest_neighbours_Å": {"Al–Al": 2.58, "Y–Al": 3.12}, "neighbours": {"Y1": "16 Al (4 at 3.19, 8 at 3.28 and 4 at 3.58 Å)", "Y2": "16 Al at 3.12 to 3.61 Å", "Al1": "8 Al (4 at 2.78 and 4 at 2.98 Å) and 4 Y at 3.21 Å [cuboctahedron]", "Al2": "8 Al (2 at 2.62, 4 at 2.76 and 2 at 2.98 Å) and 4 Y (2 at 3.12 and 2 at 3.58 Å)", "Al3": "6 Al at 2.62 to 2.78 Å and 4 Y (2 at 3.15, 1 at 3.19 and 1 at 3.55 Å) [1 more Al at 3.41 Å]", "Al4": "5 Al (1 at 2.58, 3 at 2.62 and 1 at 2.71 Å) and 4 Y (2 at 3.16 and 2 at 3.28 Å)"}, "lowest_mixture_of_other_formulas": [{"formula": "YAl3", "space_group": "P6_3/mmc", "share_of_atoms": 0.857, "formation_energy_eV_per_atom": -0.468, "structure_is_from": "the Materials Project"}, {"formula": "Al", "share_of_atoms": 0.143}], "energy_above_that_mixture_meV_per_atom": 35}, "notes_on_the_results": {"notes": ["The relaxed crystal is itself among the listed phases, one built by analogy with a form of Sm₃Al₁₁.", "No lower state came from starting with parallel or opposed spins.", "Its electrons could fill whole bands, but these overlap the next by at least 0.75 eV."]}, "run_times": {"relaxation_and_ground_state": ["The learned potential PET-MAD, first guess at the structure, which DFT may not use (14 atoms): 15 s on 4 vCPUs (AMD EPYC).", "r²SCAN single point, 4 runs (14 atoms): from 7 s (144 k-points, light settings) to 11 s (40 k-points, spin-polarised) on 4 vCPUs (AMD EPYC), summing to 37 s.", "r²SCAN single point, 9 runs: from 6 s (14 atoms, 135 k-points, spin-polarised, light settings) to 11 s (28 atoms, 72 k-points, spin-polarised, light settings) on 16 vCPUs (AMD EPYC), summing to 78 s.", "r²SCAN relaxation, 2 runs (14 atoms, 4 steps): 9 s (135 k-points) and 10 s (324 k-points) on 16 vCPUs (AMD EPYC).", "r²SCAN single point with band energies (14 atoms, 160 k-points, bands at 135 k-points): 7 s on 16 vCPUs (AMD EPYC).", "Together these used 31 vCPU-minutes."]}}